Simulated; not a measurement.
{"formula": "Ga3AlP4", "space_group": "P-43m", "property": "a dopant's or impurity's charge states, levels and formation energy", "of": {"defect": "interstitial Co"}, "series": ["Guests between the atoms in Ga3AlP4 (P-43m)", "Co between the atoms in different crystals"], "results": {"r²SCAN": {"method": {"name": "r²SCAN supercell at one k-point, searched from several starting structures in PBEsol, corrected for its size, and set against HSE06's band edges, with the energies of the states that are stable or nearly so from a larger supercell of 96 atoms", "program": "VASP 6.6.1 for the supercells and the alignment of the band edges, and our DFT code for the host's permittivities, gap in HSE06 and competing phases, with our own scripts for the search, the relaxations and the size correction", "known_error": "As it's run here, against 10 measured levels of interstitials (all in Si or Ge), this method was 0.08 eV off on average, or 7% of the gap (18% at worst), where guessing mid-gap is 27% off. Any that it didn't find in the gap (2) count as at its edge. That passed our mark. The tests of the method as it's run here weren't blind: the calculation, and our rules for which values count, were refined after results on those cases had been seen, though nothing was fitted to them. Formation energies were checked only for 8 interstitial 3d metals in Si, and were 0.43 eV (16%) from measured ones on average, and mostly too low.", "formation_energies": "They are VASP's, all lowered by 0.03 eV, which is our DFT code's difference from it on single points at a charge of +1, each with its own elements. That is because VASP's PAW files here are lighter."}, "values": {"host_band_gap_in_HSE06_eV": 2.29, "stable_charges": [1, 0, -1], "transition_levels": [{"charges": "+1/0", "above_valence_band_eV": 1.52, "below_conduction_band_eV": 0.77}, {"charges": "0/-1", "above_valence_band_eV": 1.84, "below_conduction_band_eV": 0.45}], "formation_energy_with_fermi_level_at_valence_band_top_eV": {"+3": 1.98, "+2": 1.22, "+1": 1.1, "0": 2.62, "-1": 4.46, "-2": 7.28}, "formation_energy_with_fermi_level_in_mid_gap_eV": 2.25, "growth_for_these_energies": {"favours_the_defect": "most", "chemical_potentials_from_elements_at_0_K_eV": {"Co": -0.34}, "in_equilibrium_with": ["solid Co₂P (structure by analogy)", "solid CoAl from the Materials Project", "solid AlP from the Materials Project"]}, "unpaired_electrons": {"+1": 2, "0": 1, "-1": 0}, "capture_of_a_carrier": {"charge_before": 0, "captures": "hole", "zero_phonon_line_eV": 1.52, "relaxation_energy_eV": 0.33, "mean_phonon_energy_meV": null, "huang_rhys_factor": null, "classical_barrier_to_nonradiative_capture_eV": null, "emission_peak_if_radiative_eV": 1.19, "emission_width_at_300_K_eV": null}}, "bader_charges": {"method": "Bader's partition of r²SCAN's density in our DFT code, on VASP's structures and spins, in units of e. They are usually much smaller than formal charges.", "by_the_cell's_charge": {"+1": {"guest": 0.4, "nearest_neighbours": [{"element": "Ga", "count": 3, "mean_charge": 0.88, "in_the_perfect_crystal": 0.92}, {"element": "Al", "count": 1, "mean_charge": 2.22, "in_the_perfect_crystal": 2.21}, {"element": "P", "count": 6, "mean_charge": -1.23, "in_the_perfect_crystal": -1.24}]}, "0": {"guest": 0.17, "nearest_neighbours": [{"element": "Ga", "count": 4, "mean_charge": 0.89, "in_the_perfect_crystal": 0.92}, {"element": "Al", "count": 2, "mean_charge": 2.22, "in_the_perfect_crystal": 2.21}, {"element": "P", "count": 4, "mean_charge": -1.29, "in_the_perfect_crystal": -1.24}]}, "−1": {"guest": -0.08, "nearest_neighbours": [{"element": "Ga", "count": 2, "mean_charge": 0.85, "in_the_perfect_crystal": 0.92}, {"element": "Al", "count": 1, "mean_charge": 2.21, "in_the_perfect_crystal": 2.21}, {"element": "P", "count": 3, "mean_charge": -1.31, "in_the_perfect_crystal": -1.24}]}}}, "second_code": {"method": "Our DFT code repeated the stable states in r²SCAN as single points on VASP's structures and spins, with its own PAW files and its own energies of the elements. It then searched each for a lower electronic state, with the spin free and the atoms held. The structures, the band edges, any change in a larger supercell and any hydrogen-like estimate are taken from the first calculation, so those aren't checked.", "levels_above_valence_band": {"(+1/0)": {"VASP_eV": 1.52, "dft_eV": 1.55, "difference_as_percent_of_the_gap": 1.3}, "(0/−1)": {"VASP_eV": 1.84, "dft_eV": 1.87, "difference_as_percent_of_the_gap": 1.3}}, "formation_energy_from_the_elements_in_mid_gap": {"VASP_eV": 1.93, "dft_eV": 1.9, "difference_as_percent": -1.6}, "search_by_charge": {"+1": "It found no state more than 0.05 eV lower.", "0": "It found no state more than 0.05 eV lower.", "−1": "It found no state more than 0.05 eV lower."}}, "g0w0": {"method": "Our DFT code ran G₀W₀ from r²SCAN, without spin–orbit coupling, on the host's own cell, with a k-mesh of 3×3×3, and on the defect's closed shells, with the supercell's 48 sites and one k-point. A closed shell's quasiparticle gives the level with the atoms held, and our own code corrects that for the cell's size, taking its charge as a point. VASP's energy of the relaxation that follows is added where an electron leaves, and subtracted where one arrives. A level that takes several electrons at once is the mean of its steps. These levels weren't converged in the cell's size or checked against measurements, and a d or f level can depend strongly on the functional from which G₀W₀ starts.", "host's_gap_eV": 2.5, "levels": {"(0/−1)": {"r²SCAN's_level_as_percent_of_HSE06's_gap": 80, "G₀W₀'s_level_above_its_valence_band_eV": 2.07, "as_percent_of_its_gap": 83, "steps": [{"from_charge": -1, "to_charge": 0, "G₀W₀'s_level_with_the_atoms_held_eV": 1.91, "r²SCAN's_relaxation_energy_eV": 0.16}]}}}}, "HSE06": {"method": {"name": "HSE06 supercell at one k-point, with the atoms relaxed from where r²SCAN left them after a search in PBEsol, and corrected for its size, with r²SCAN's changes of energy in a larger supercell of 96 atoms", "program": "Our DFT code, after the semilocal runs in VASP 6.6.1, with our own scripts for the search, the relaxations and the size correction", "known_error": "As it's run here, against 9 measured levels of interstitials (all in Si or Ge), this method was 0.13 eV off on average, or 12% of the gap (28% at worst), where guessing mid-gap is 26% off. Any that it didn't find in the gap (2) count as at its edge. That missed our pass mark, since it lacked over a fifth of the levels. It gave no value for 1 more. The tests of the method as it's run here weren't blind: the calculation, and our rules for which values count, were refined after results on those cases had been seen, though nothing was fitted to them."}, "values": {"host_band_gap_eV": 2.29, "stable_charges": [1, 0], "transition_levels": [{"charges": "+1/0", "above_valence_band_eV": 1.93, "below_conduction_band_eV": 0.36}], "capture_of_a_carrier": {"charge_before": 0, "captures": "hole", "zero_phonon_line_eV": 1.93, "relaxation_energy_eV": 0.36, "mean_phonon_energy_meV": null, "huang_rhys_factor": null, "classical_barrier_to_nonradiative_capture_eV": null, "emission_peak_if_radiative_eV": 1.57, "emission_width_at_300_K_eV": null}}}, "DD-RSH-CAM": {"method": {"name": "DD-RSH-CAM supercell at one k-point, with the atoms relaxed from where r²SCAN left them after a search in PBEsol, and also from where the other hybrid did, and corrected for its size, with r²SCAN's changes of energy in a larger supercell of 96 atoms", "program": "Our DFT code, after the semilocal runs in VASP 6.6.1, with our own scripts for the search, the relaxations and the size correction", "known_error": "As it's run here, against 9 measured levels of interstitials (all in Si or Ge), this method was 0.23 eV off on average, or 20% of the gap (54% at worst), and mostly too high, where guessing mid-gap is 26% off. Any that it didn't find in the gap (2) count as at its edge. That missed our pass mark, since it lacked over a fifth of the levels. It gave no value for 1 more. The tests of the method as it's run here weren't blind: the calculation, and our rules for which values count, were refined after results on those cases had been seen, though nothing was fitted to them."}, "values": {"stable_charges": null, "transition_levels": null}}}, "agreement": "The functionals r²SCAN and HSE06 agree that this defect can turn positive (a donor level), but not on whether it can also turn negative (an acceptor level): in r²SCAN it is stable at a charge of +1, 0 and −1; in HSE06 at +1 and 0. A level counts here however deep it is, and needn't dope the crystal. The defect has no settled list of charges in DD-RSH-CAM. The one level that can be compared is (+1/0): r²SCAN and HSE06 put it 66% and 84% of the way up their gaps, and differ by 18% of the gap. Levels that aren't settled in DD-RSH-CAM are left out of this comparison, and may differ more. These results aren't independent: the hybrids start from r²SCAN's structures and spins, or from each other's, and try no other charge, and r²SCAN takes HSE06's band edges. At a charge of −1 their spins differ, with a net moment of 0 μB in r²SCAN, 0 μB in HSE06 and 2 μB in DD-RSH-CAM.", "formation_energy_from_the_elements_in_mid_gap": {"about": "The guest comes from its element at 0 K, and any atom that it replaces returns to its own, so no compound limits their chemical potentials. The Fermi level is in the middle of HSE06's gap, and each method has its own lowest charge there. The elements have r²SCAN's structures and magnetic orders in each method, but for weak moments and moves worth under 0.05 eV, and any change that r²SCAN found in a larger supercell is added in each. Unless it's noted otherwise, the r²SCAN and rev-vdW-DF2 values are VASP's, shifted by our DFT code's difference from it on single points in r²SCAN. The HSE06 value comes from the same code and supercells as its levels, with no dispersion forces. The rev-vdW-DF2 value comes from single points in VASP on r²SCAN's structures and spins, at each charge within 0.5 eV of the lowest in r²SCAN. HSE06's and rev-vdW-DF2's formation energies haven't been checked against measurements. The charge in mid-gap is +1 in r²SCAN, +1 in HSE06, 0 in rev-vdW-DF2. HSE06's value rests on elemental Co, and a hybrid is poorly suited to a magnetic metal.", "r²SCAN": {"program": "VASP, shifted towards our DFT code", "charge": 1, "energy_eV": 1.9}, "HSE06": {"program": "our DFT code", "charge": 1, "energy_eV": 1.2, "by_charge_with_fermi_level_at_valence_band_top_eV": {"+1": 0.06, "0": 1.99}}, "rev-vdW-DF2": {"program": "VASP, shifted towards our DFT code", "charge": 0, "energy_eV": 2.22}, "agreement": {"on_the_sign": "they agree", "spread_eV": 1.02, "spread_as_percent_of_the_mean_size": 58}}, "explaining_quantities": {"about": "These are for the first supercell, and the charges that came out stable, except those whose energy is only an estimate. Each functional relaxes from the last one's structure, and stops once it's predicted to gain under 8 meV more (16 in r²SCAN, after its first step), so distances may be a few hundredths of an Å off its own minimum, or still the last one's. One k-point can split bonds that should be equal, by as much as 6% for a soft centre in a narrow gap, and so a splitting of that size doesn't show a real distortion. A guest's move off its site may be false too. Orbitals are Kohn–Sham ones at the supercell's one k-point, which misses the band edges, and count from that functional's own valence-band top with no correction for the cell's charge, so they aren't transition levels. The nearest atoms needn't all be bonded.", "host_band_edges_on_r²SCAN's_structure_with_the_mean_potentials_aligned": {"r²SCAN": {"valence_band_top_eV": 0.0, "conduction_band_bottom_eV": 1.89}, "HSE06": {"valence_band_top_eV": -0.26, "conduction_band_bottom_eV": 2.03}}, "host_static_permittivity_in_r²SCAN_principal_values": [10.9, 10.9, 10.9], "r²SCAN": {"moments_and_shares": "within VASP's atomic spheres", "by_charge": {"+1": {"nearest_atoms_Å": {"Ga": [2.47, 2.48, 2.49], "Al": [2.5], "P": [2.68, 2.69, 2.71, 2.72, 2.73, 2.74]}, "largest_move_of_a_host_atom_Å": 0.13, "the_cell's_moment_μB": 2, "moment_on_the_guest_μB": 1.79, "highest_filled_orbital": {"eV": -0.35, "percent_on_the_guest": 69}, "lowest_empty_orbital": {"eV": 1.89, "percent_on_the_guest": 19}}, "0": {"no_atom_moved_in_this_functional": true, "nearest_atoms_Å": {"P": [2.36, 2.37, 2.39, 2.39], "Al": [2.7, 2.72], "Ga": [2.73, 2.76, 2.76, 2.76]}, "largest_move_of_a_host_atom_Å": 0.03, "the_cell's_moment_μB": 1, "moment_on_the_guest_μB": 1.12, "highest_filled_orbital": {"eV": 1.01, "percent_on_the_guest": 83}, "lowest_empty_orbital": {"eV": 1.73, "percent_on_the_guest": 77}}, "-1": {"no_atom_moved_in_this_functional": true, "nearest_atoms_Å": {"P": [2.23, 2.3, 2.32, 2.77], "Ga": [2.44, 2.46], "Al": [2.58]}, "largest_move_of_a_host_atom_Å": 0.09, "the_cell's_moment_μB": 0, "highest_filled_orbital": {"eV": 1.09, "percent_on_the_guest": 79}, "lowest_empty_orbital": {"eV": 2.1, "percent_on_the_guest": 18}}}}, "HSE06": {"moments_and_shares": "Hirshfeld's and Voronoi's, in our DFT code", "by_charge": {"+1": {"nearest_atoms_Å": {"Ga": [2.49, 2.49, 2.51], "Al": [2.51], "P": [2.69, 2.69, 2.71, 2.71, 2.72, 2.73]}, "largest_move_of_a_host_atom_Å": 0.15, "the_cell's_moment_μB": 2, "moment_on_the_guest_μB": 1.82, "highest_filled_orbital": {"eV": -0.59, "percent_on_the_guest": 6}, "lowest_empty_orbital": {"eV": 2.34, "percent_on_the_guest": 8}}, "0": {"nearest_atoms_Å": {"P": [2.37, 2.38, 2.39, 2.4], "Al": [2.7, 2.71], "Ga": [2.74, 2.77, 2.77, 2.77]}, "largest_move_of_a_host_atom_Å": 0.04, "the_cell's_moment_μB": 1, "moment_on_the_guest_μB": 1.14, "highest_filled_orbital": {"eV": 0.86, "percent_on_the_guest": 57}, "lowest_empty_orbital": {"eV": 2.47, "percent_on_the_guest": 6}}}}, "DD-RSH-CAM": {"moments_and_shares": "Hirshfeld's and Voronoi's, in our DFT code", "by_charge": {"+2": {"is_settled": false, "nearest_atoms_Å": {"P": [2.4, 2.41, 2.41, 2.42], "Ga": [2.82, 2.82, 2.83, 2.84], "Al": [2.84, 2.85]}, "largest_move_of_a_host_atom_Å": 0.13, "the_cell's_moment_μB": 3, "moment_on_the_guest_μB": 2.67, "highest_filled_orbital": {"eV": -0.73, "percent_on_the_guest": 1}, "lowest_empty_orbital": {"eV": 2.13, "percent_on_the_guest": 22}}, "+1": {"is_settled": false, "nearest_atoms_Å": {"Ga": [2.5, 2.5, 2.52], "Al": [2.51], "P": [2.7, 2.7, 2.71, 2.71, 2.72, 2.72]}, "largest_move_of_a_host_atom_Å": 0.16, "the_cell's_moment_μB": 2, "moment_on_the_guest_μB": 1.94, "highest_filled_orbital": {"eV": -0.63, "percent_on_the_guest": 2}, "lowest_empty_orbital": {"eV": 2.47, "percent_on_the_guest": 7}}, "0": {"is_settled": false, "nearest_atoms_Å": {"P": [2.41, 2.41, 2.42, 2.42], "Al": [2.76, 2.77], "Ga": [2.79, 2.79, 2.79, 2.8]}, "largest_move_of_a_host_atom_Å": 0.08, "the_cell's_moment_μB": 1, "moment_on_the_guest_μB": 1.88, "highest_filled_orbital": {"eV": 1.97, "percent_on_the_guest": 6}, "lowest_empty_orbital": {"eV": 2.51, "percent_on_the_guest": 6}}}}}, "structure": {"host": {"relaxed_in": "r²SCAN", "relaxed_by": "our DFT code", "cell": {"a": 5.459}, "sites": [["Ga", "3c", 0, 0.5, 0.5], ["Al", "1a", 0, 0, 0], ["P", "4e", 0.25, 0.25, 0.25]], "starting_structure": "an ordered model of a disordered alloy, made by putting other elements into a structure from the Materials Project or the Crystallography Open Database and relaxing it with the learned potential PET-OMat"}, "defect_in_r²SCAN": {"supercell_vectors_Å": [[-5.459, -5.459, 5.459], [-5.459, 5.459, 5.459], [-5.459, 0.0, -10.919]], "the_16_nearest_atoms_from_the_guest_by_charge_Å": {"+1": [["Ga", -1.45, 1.42, -1.41], ["Ga", 1.42, -1.46, -1.4], ["Ga", 1.43, 1.41, 1.47], ["Al", -1.44, -1.44, 1.46], ["P", -0.02, -0.03, -2.68], ["P", -0.01, 2.69, 0.04], ["P", 2.71, -0.03, 0.04], ["P", -2.72, -0.03, 0.03], ["P", -0.02, -2.73, 0.04], ["P", 0.0, -0.03, 2.73], ["Ga", 1.34, 1.34, -4.06], ["Ga", 1.35, 4.08, -1.33], ["Ga", 4.09, 1.34, -1.33], ["Al", -1.39, -1.4, -4.06], ["Al", -1.37, 4.09, 1.39], ["Ga", -4.1, -1.41, -1.34]], "0": [["P", 1.36, 1.35, -1.37], ["P", -1.38, 1.35, 1.38], ["P", 1.36, -1.39, 1.38], ["P", -1.38, -1.38, -1.38], ["Al", 2.7, -0.01, 0.01], ["Al", -2.72, -0.01, -0.01], ["Ga", -0.01, 2.73, 0.0], ["Ga", 0.0, -0.02, 2.76], ["Ga", -0.01, -0.02, -2.76], ["Ga", -0.01, -2.76, 0.0], ["P", 4.08, 1.35, 1.36], ["P", 4.08, -1.37, -1.35], ["P", 1.36, 4.08, 1.37], ["P", -1.38, 4.08, -1.37], ["P", -4.1, 1.35, -1.36], ["P", 1.37, 1.36, 4.09]], "-1": [["P", -1.6, 1.09, 1.11], ["P", 1.2, 1.02, -1.68], ["P", 1.19, -1.69, 1.05], ["Ga", -0.15, 2.42, -0.25], ["Ga", -0.16, -0.27, 2.44], ["Al", 2.55, -0.29, -0.27], ["P", -1.48, -1.66, -1.65], ["Al", -2.84, -0.29, -0.29], ["Ga", -0.15, -0.3, -3.06], ["Ga", -0.16, -3.07, -0.29], ["P", 1.21, 1.07, 3.81], ["P", 1.22, 3.8, 1.08], ["P", 3.94, 1.06, 1.08], ["Ga", 2.57, 2.42, 2.44], ["P", -1.49, 3.77, -1.66], ["P", -1.51, -1.67, 3.8]]}}}, "notes": {"on all the methods": ["Charges from +4 to −3 were calculated, in a supercell of 48 atoms whose images lie 9.5 Å apart. There, at one mean-value k-point, away from Γ, VASP relaxed 176 defect structures with PBEsol, and then, with r²SCAN, the best at each charge that the defect held. A relaxation stops, often at its first step in the second functional, once it is predicted to gain under 4 meV more in the first or 8 meV in the second (16 after its first step), and that gain is counted. One that runs out of steps may have up to 50 meV left. The size correction (after Kumagai and Oba) uses a static permittivity of 10.9. Of the structures in PBEsol, 108 began from random places, at charges of +2, +1, 0, −1 and −2, and three of these came to no usable end. An earlier best structure at each such charge was also relaxed further in PBEsol, towards a tolerance of 0.2 meV. Where PBEsol left other forms near the best there, the lowest few were relaxed in r²SCAN too. Last, nine in PBEsol began from the best structure of a nearby charge. That stage, with its finds carried to nearby charges, lowered the first supercell's own state by 0.17 eV at +1. Since the first supercell's size can decide between close structures, five more of them, at charges of 0 and −1, were relaxed in r²SCAN in a larger one too. No clearly lower state came of that.", "Only its likeliest places and some random ones were calculated, so a lower one may have been missed.", "A guest that takes a host atom's site, and leaves that atom between the others, can count as this defect too, but the search often misses such forms. The values aren't compared with those of the two as separate defects, which may cost less.", "Every value leaves out spin–orbit coupling, which in r²SCAN narrows the host's gap by 0.02 eV (1%).", "The host was relaxed with its symmetry kept. On a coarser k-mesh that both codes took, VASP's gap with the supercell's PAW files differs from our DFT code's in HSE06 by +0.000 eV (+0.0%), and in DD-RSH-CAM by +0.007 eV (+0.3%).", "DD-RSH-CAM's share of exact exchange comes from the electronic permittivity in r²SCAN, and wasn't made self-consistent. Fitted to the screening in the random-phase approximation on r²SCAN's bands, its inverse range is 1.25 Å⁻¹.", "The search can still miss a lower structure. In 91 settled defects of a random sample, twelve further random starting structures at each charge that they held lowered the least energy at some Fermi level by over 0.1 eV in 11, in r²SCAN's first supercell. The median of those falls was 0.4 eV (17% of the gap), and the largest 1.9 eV. Counting unstable charges too, 27 of 424 states fell by over 0.1 eV. This record's search had one more round than was tested there, and how often that still misses a structure wasn't measured.", "At a charge of +1, the search's last stage replaced its earlier state, for a gain of under 0.5 eV. That earlier state could still be the lower in a larger supercell or a hybrid.", "To scale any error here, 0.1 eV is 4.4% of this crystal's gap in HSE06. The tests and other runs of ours that the methods' notes cite mostly used earlier builds of the programs."], "on r²SCAN": ["Aligned by the mean electrostatic potential, HSE06's valence-band top lies 0.26 eV below r²SCAN's, and its conduction-band bottom 0.14 eV above r²SCAN's, whose gap is 1.89 eV with the supercell's settings. Unless it is said below, a deep level stays put while those edges move, so its depth changes by that edge's shift.", "With r²SCAN, VASP also relaxed the states that are stable or nearly so in a larger supercell, of 96 atoms whose images lie 13.4 Å apart, and corrected them likewise. That changed their energies by −0.09 eV at +2, +0.01 eV at +1, +0.03 eV at 0 and +0.04 eV at −1. The results include those changes, while the structures and the relaxation that follows a capture are the first cell's. Any other charge takes the change of the nearest one that was repeated. Counting from the valence-band top, the first cell alone gave (+1/0) at 1.50 eV; (0/−1) at 1.84 eV.", "At a charge of +1, with two unpaired electrons and 92% of the atoms' spin on one Co, it has 3 Ga at 2.48 Å, 1 Al at 2.50 Å and 6 P at 2.68 to 2.74 Å. At a charge of 0, with one unpaired electron and 88% of the atoms' spin on one Co, it has 4 P at 2.36 to 2.39 Å, 2 Al at 2.71 Å and 4 Ga at 2.73 to 2.76 Å. At a charge of −1, it has 3 P at 2.23 to 2.32 Å, 2 Ga at 2.45 Å and 1 Al at 2.58 Å.", "These energies put the crystal 3 meV per atom above its competing phases of other formulas, which is within the functional's error, so it is taken as level with them, which narrows the chemical potentials' range or fixes them. From its element at 0 K, whatever else that would form, it costs 0.34 eV less.", "At a charge of 0 the defect can capture a hole from the valence-band top, which frees 1.52 eV. The atoms then rearrange, by 18.0 amu^½ Å in mass-weighted distance, and give 0.33 eV to phonons, so the emission peaks at 1.19 eV. Of that relaxation, 0.06 eV is the correction for the cell's size, mostly for the ions' polarisation beyond it. The motion and its forces are only those within the cell. An atom moves by 1.5 Å or more, even to the nearest copy of the final structure. Any error in HSE06's gap passes into these energies. So this capture's relaxation probably includes a step from one well to another, which one pair of parabolas doesn't describe, and no phonon energy, Huang–Rhys factor, barrier or width is given. This isn't the light of a transition within Co's own d or f shells, which wasn't calculated. In our tests of an earlier version of this method in GaN, emission peaks were 0.15 to 0.9 eV too low, or 4 to 26% of its gap.", "Where Co has a partly filled d or f shell, its levels are less sure, since r²SCAN misplaces such a shell.", "With the Fermi level at the valence-band top, the formation energy is 3.13 eV at a charge of +4 and 10.40 eV at −3. By these runs those charges are never stable, and in a larger cell the defect may not keep them.", "At a charge of −2, where it isn't stable, the last carriers may be the band's own, which only so small a cell holds near the defect. The size correction reaches 1.8 eV in the first supercell, so the energy at a charge of +3 is less sure.", "The chemical potentials rest on energies at 0 K in r²SCAN, by our DFT code, of the elements, the host and any competing phases, each relaxed within its symmetry and searched for lower magnetic states in small cells. Those phases were picked from lists of known and predicted crystals by earlier calculations and learned potentials' estimates, so one may have been missed. Unmeasured cells that seem to be only the host with a little of the guest weren't counted.", "Only the nearest neighbours are listed, so longer bonds may be left out."], "on HSE06": ["Our DFT code then relaxed the perfect cell and eight of the defect's structures in HSE06, on the same lattice. The perfect cell's atoms hardly moved. The valence-band top and the gap of 2.29 eV are HSE06's by our DFT code for the crystal's own cell, whose atoms were relaxed likewise, but on a k-mesh and with its symmetry kept. That hardly changed the gap.", "At each structure's end our DFT code searched for a lower electronic state, with the net spin free. The atoms were held in that search, so it can miss a state that is lower only once they have moved. For the states that count it found none more than 0.03 eV lower.", "With r²SCAN, VASP also relaxed the states that are stable or nearly so in a larger supercell, of 96 atoms whose images lie 13.4 Å apart, and corrected them likewise. That changed their energies by −0.09 eV at +2, +0.01 eV at +1, +0.03 eV at 0 and +0.04 eV at −1. HSE06 wasn't run in that cell, and its energies at those charges are given the same changes. Any other charge takes the change of the nearest one that was repeated.", "As the Fermi level rises through the gap, the defect's charge goes from +1 to 0. (+1/0) lies 1.93 eV above the valence-band top and 0.36 eV below the conduction-band bottom. No negative state was found to be stable in the gap (though the crossing (0/−1) lies only 0.13 eV inside the conduction band).", "Counting from the valence-band top, the study from r²SCAN's energies, in the same gap, has (+1/0) at 1.52 eV; (0/−1) at 1.84 eV.", "At a charge of +1, with two unpaired electrons and 91% of the atoms' spin on one Co, it has 3 Ga at 2.50 Å, 1 Al at 2.51 Å and 6 P at 2.69 to 2.73 Å. At a charge of 0, with one unpaired electron and 87% of the atoms' spin on one Co, it has 4 P at 2.37 to 2.40 Å, 2 Al at 2.70 Å and 4 Ga at 2.74 to 2.77 Å.", "At a charge of −1 it can rearrange, but the best such structure that was found misses being stable by 0.13 eV where it comes nearest: it has 3 P at 2.23 to 2.32 Å, 2 Ga at 2.44 Å and 1 Al at 2.56 Å.", "In HSE06 some of the charge is in a band at a charge of −2 and −3, so those are left out.", "The defect's own relaxation in HSE06 gained 0.03 eV at +4, 0.02 eV at +3, 0.02 eV at +2, 0.01 eV at +1, 0.01 eV at 0 and 0.01 eV at −1.", "At a charge of 0 the defect can capture a hole from the valence-band top, which frees 1.93 eV. The atoms then rearrange, by 18.0 amu^½ Å in mass-weighted distance, and give 0.36 eV to phonons, so the emission peaks at 1.57 eV. Of that relaxation, 0.05 eV is the correction for the cell's size, mostly for the ions' polarisation beyond it. The motion and its forces are only those within the cell. An atom moves by 1.5 Å or more, even to the nearest copy of the final structure. Any error in HSE06's gap passes into these energies. So this capture's relaxation probably includes a step from one well to another, which one pair of parabolas doesn't describe, and no phonon energy, Huang–Rhys factor, barrier or width is given. This isn't the light of a transition within Co's own d or f shells, which wasn't calculated. This hybrid's light, as it's calculated here, wasn't checked against measurement.", "Where Co has a partly filled d or f shell, its levels are less sure, since its starting structures and spins come from semilocal functionals, and a hybrid too can misplace such a shell.", "Only the nearest neighbours are listed, so longer bonds may be left out."], "on DD-RSH-CAM": ["Our DFT code then relaxed the perfect cell and nine of the defect's structures in DD-RSH-CAM, on the same lattice. The perfect cell's atoms moved by up to 0.01 Å, which gained 0.01 eV, and the defect's structures were given the same moves beforehand. The valence-band top and the gap of 2.38 eV are DD-RSH-CAM's by our DFT code for the crystal's own cell, whose atoms were relaxed likewise, but on a k-mesh and with its symmetry kept. That widened the gap by 0.01 eV. DD-RSH-CAM's share of exact exchange falls from 100% at short range to 11% at long range, which is the inverse of the crystal's electronic permittivity, and is half way between at 0.4 Å.", "At each structure's end our DFT code searched for a lower electronic state, with the net spin free. The atoms were held in that search, so it can miss a state that is lower only once they have moved. At a charge of −1 the state that counts is that search's, with two unpaired electrons, and lies 1.79 eV below the state with no net spin from which the search began, which is part of its gain on relaxing.", "At a charge of −1 the defect was also relaxed from the structure and spin that it has in HSE06, which gave no clearly lower state that it holds tightly.", "With r²SCAN, VASP also relaxed the states that are stable or nearly so in a larger supercell, of 96 atoms whose images lie 13.4 Å apart, and corrected them likewise. That changed their energies by −0.09 eV at +2, +0.01 eV at +1, +0.03 eV at 0 and +0.04 eV at −1. DD-RSH-CAM wasn't run in that cell, and its energies at those charges are given the same changes. Any other charge takes the change of the nearest one that was repeated.", "Its levels in DD-RSH-CAM aren't settled, since at a charge of 0 a carrier has a wide orbital, which in so small a cell gains up to 0.2 eV too much by exchange with itself.", "Counting from the valence-band top, the study from r²SCAN's energies, in HSE06's gap of 2.3 eV, has (+1/0) at 1.52 eV; (0/−1) at 1.84 eV. That puts (+1/0) 0.77 eV and (0/−1) 0.45 eV below HSE06's conduction-band bottom.", "These further numbers aren't settled. By DD-RSH-CAM's own states, at +4, +3, +2, +1, 0, −1, −2 and −3, (+2/+1) lies 0.68 eV above the valence-band top, and (+1/0) lies 0.00 eV below the conduction-band bottom. The energy of so spread an electron depends on the cell. At its one k-point, the perfect crystal's lowest empty level lies 0.28 eV above the conduction-band bottom, and the electron gains up to 0.21 eV by exchange with itself."]}, "run_times": ["HSE06 single point, with a search for lower states, in our DFT code, 2 runs (48 to 49 atoms): 264 to 699 s each on 8 vCPUs (AMD EPYC, Intel Xeon).", "HSE06 relaxation, with a search for lower states, in our DFT code, 10 runs (48 to 49 atoms): 112 to 1,953 s each on 8 vCPUs (AMD EPYC, Intel Xeon).", "HSE06 band edges of the host in our DFT code, 2 runs (8 atoms): 19 to 21 s each on 16 vCPUs (Intel Xeon).", "HSE06 relaxation of the host's own cell in our DFT code (8 atoms): 9 s on 8 vCPUs (AMD EPYC).", "DD-RSH-CAM single point, with a search for lower states, in our DFT code (48 atoms): 128 s on 8 vCPUs (AMD EPYC).", "DD-RSH-CAM relaxation, with a search for lower states, in our DFT code, 10 runs (48 to 49 atoms): 82 to 4,924 s each on 8 vCPUs (AMD EPYC, Intel Xeon).", "DD-RSH-CAM band edges of the host in our DFT code, 2 runs (8 atoms): 19 to 20 s each on 16 vCPUs (Intel Xeon).", "DD-RSH-CAM relaxation of the host's own cell in our DFT code (8 atoms): 35 s on 8 vCPUs (Intel Xeon).", "HSE06 single point of a reference in our DFT code (2 atoms): 239 s on 8 vCPUs (AMD EPYC).", "r²SCAN single point, with a search for lower states, in our DFT code, 4 runs (48 to 49 atoms): 33 to 190 s each on 8 vCPUs (AMD EPYC, Intel Xeon).", "r²SCAN single point of a reference in our DFT code (2 atoms): 28 s on 8 vCPUs (AMD EPYC).", "G₀W₀ of the host in our DFT code (8 atoms): 12 s on 16 vCPUs (Intel Xeon).", "G₀W₀ of a doped supercell in our DFT code (49 atoms): 37 s on 16 vCPUs (AMD EPYC)."]}